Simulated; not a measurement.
{"fragment": "cyclo[C(CH2CH3)CH2CH2CH2CH2]", "formula": "C7H13", "face": "RuAl(110)", "about": "Part of a network of reactions for the thermal atomic layer deposition of RuAl on itself. The slab was cut from the crystal at rev-vdW-DF2's lattice (a = 2.993 Å), and is 6.3 Å thick, with its lowest 50% of atoms held and Al and Ru outermost. In rev-vdW-DF2 its surface energy is 42% above that of the lowest face that was tried, (100), at chemical potentials midway between those of the film's equilibria with its two neighbouring solids. In rev-vdW-DF2's tests of this slab with Cl, CO and an adatom, a finer k-mesh than the energies' moved an energy of adsorption by up to 0.007 eV (0.4%), a wider cell (where the site was the same) by 0.01 eV (0.6%), and more held layers by 0.05 eV (2.7%), where the percentages are of those energies' mean size. The clean slab has no moment in rev-vdW-DF2, but r²SCAN+rVV10 has a magnetic state that is 1 meV an atom lower, which isn't used.", "method": "Plane-wave PAW DFT. rev-vdW-DF2 made the structures and vibrations, from starts that learned potentials proposed, and r²SCAN+rVV10, optB88-vdW and RPBE are single points on those structures. optB88-vdW is close kin to rev-vdW-DF2, so their agreement shows little, and RPBE has no dispersion, so it binds large fragments too weakly. A star marks what is adsorbed. Each fragment is alone in its cell on a clean face, where a film that grows is crowded and rough. Energies are electronic, with no zero-point energy unless they say so. The slab is Al32Ru32, with its lowest 32 atoms held, in a cell of 1.01 nm² by 25 Å, with a dipole correction. Its k-mesh is 2×2 shifted for structures and 3×3 for energies, which are extrapolated from a Gaussian smearing of 0.2 eV. Each energy had a search for lower electronic states. rev-vdW-DF2's also tested for a magnet, and the other methods have spin only where it found one. Free molecules and solids were relaxed in rev-vdW-DF2 too, in cells and meshes of their own, and each method has one cutoff for them and the slab. Atoms count as bonded within 1.22 times the sum of their covalent radii plus 0.1 Å, and hollows of different stacking aren't told apart. Wavenumbers are with the slab held still, so by the reduced mass the stretch of a bond to one of its atoms is too low, by up to about half where that atom is much the lighter.", "search": "The learned potential PET-MAD relaxed 112 starts, which were made by docking it at random sites. It then tried 96 changes to the lowest. Another learned potential relaxed 144 more starts. DFT relaxed 5 of the proposed structures.", "known_errors": ["Against 9 binding energies of H, O and small molecules on Ru, Rh and Ir, derived from measurements, the mean absolute error was 0.33 eV (29% of the mean size) in rev-vdW-DF2, 0.49 (43%) in r²SCAN+rVV10, 0.33 (29%) in optB88-vdW and 0.29 (25%) in RPBE. In rev-vdW-DF2, all of them were too strong. RPBE's error is mostly that of NH₃ and two alkanes, which it binds too weakly or not at all. In rev-vdW-DF2, 7 differences between them of over 0.2 eV (0.61 on average) were 25% off, and 100% had the right sign. So rev-vdW-DF2 missed our pass mark (0.2 eV and 25%, with differences under 50% off and 85% right in sign). Trends between faces are barely tested. No measured case had a halogen, a precursor or a large ligand, or was on Mo or a compound.", "A random 75 early fragments were searched again, about three times as hard and from another seed. In rev-vdW-DF2 that found a state over 0.1 eV lower (3% of a mean formation energy) in 6 of them, by at most 0.8 eV. The larger ones among them had had about 50 to 65 starts on PET-MAD, where later ones have 112."], "first_starts_that_became_something_else_on_PET-MAD": {"cyclo[C(CH2CH3)CH2CH2CH2CH]* + H*": 12, "cyclo[C(CHCH3)CH2CH2CH2CH2]* + H*": 4, "cyclo[C(CH2CH3)CCH2CH2CH2]* + 2 H*": 2}, "formation_energy_eV": {"reaction": "7 CH4(g) → cyclo[C(CH2CH3)CH2CH2CH2CH2]* + 7.5 H2(g)", "rev-vdW-DF2": 4.5, "r²SCAN+rVV10": 5.01, "optB88-vdW": 4.57, "RPBE": 6.93, "range": "2.43 eV, 46% of their mean size (0.51 eV without RPBE)", "signs": "agree"}, "in_rev-vdW-DF2": {"bonded": "H to 1 Ru (×2); C to 1 Ru (×2)", "bonds_to_the_slab_Å": {"H6–Ru(s)": [1.94], "C8–Ru(s)": [2.24], "C18–Ru(s)": [2.34], "H20–Ru(s)": [1.77]}, "own_bonds_Å": {"C1–C5": 1.54, "C5–H6": 1.15, "C5–C8": 1.52, "C8–C9": 1.55, "C9–C12": 1.53, "C12–C15": 1.53, "C8–C18": 1.48, "C15–C18": 1.54, "C18–H20": 1.26}, "bader_charge_e": -0.18, "bader_charges_e": {"C1": 0.03, "C5": 0.03, "C8": -0.14, "C9": 0.02, "C12": 0.04, "C15": 0.05, "C18": -0.07}, "work_function_eV": {"clean": 4.91, "with_it": 3.9}, "d_band_centre_of_the_bonded_atoms_when_clean_eV": -0.83, "largest_move_of_a_slab_atom_Å": 0.36, "wavenumbers_cm-1": "47 60 70 134 142 172 183 221 231 285 339 350 493 547 591 688 761 806 830 856 900 917 938 978 1009 1021 1024 1074 1108 1126 1147 1191 1207 1226 1264 1271 1289 1300 1310 1347 1409 1412 1420 1431 1439 1447 1453 1628 2429 2867 2901 2911 2928 2937 2976 2979 2995 3003 3009 3014", "poses_and_their_eV_above_it_on_the_structures_mesh": [["H to 1 Ru (×2); C to 1 Ru (×2)", 0.0], ["C to 1 Ru (×2); H to 1 Ru (×2)", 0.01], ["C to 1 Ru (×2); H to 1 Ru", 0.05]], "structure_Å": "C1 0.00 0.00 3.96; H2 0.59 -0.93 3.96; H3 0.69 0.84 4.14; H4 -0.71 -0.04 4.79; C5 -0.74 0.19 2.62; H6 0.13 0.17 1.87; H7 -1.18 1.20 2.60; C8 -1.82 -0.84 2.33; C9 -3.15 -0.50 3.05; H10 -3.81 0.18 2.47; H11 -2.90 0.04 3.99; C12 -3.80 -1.84 3.39; H13 -4.43 -2.19 2.55; H14 -4.46 -1.78 4.27; C15 -2.62 -2.79 3.59; H16 -2.87 -3.85 3.44; H17 -2.20 -2.68 4.60; C18 -1.56 -2.27 2.60; H19 -0.52 -2.55 2.84; H20 -1.80 -3.02 1.61; Ru(s) -0.11 0.58 -0.01; Ru(s) -1.87 -1.81 0.32"}, "doubts": ["Some of these results are doubtful; see the notes after them."], "notes_on_the_results": {"doubts": ["In DFT 1 of its 5 starts didn't stay whole, and the lowest of those became cyclo[C(CHCH3)CH2CH2CH2CH2]* + H*, so this minimum may be a high and short-lived one, whose energy is no guide to how strongly the face binds it."]}, "run_times": ["a search for a fragment's poses with the learned potential PET-MAD (84 atoms): 607 s on 16 vCPUs (AMD EPYC).", "relaxations with a learned potential, and not DFT (84 atoms): 9 s on one shared H100.", "rev-vdW-DF2 relaxation of a slab, 6 runs (64 to 84 atoms): 22 to 344 s each on 16 vCPUs (AMD EPYC).", "rev-vdW-DF2 single point on a slab, with a search for lower electronic states, 3 runs (64 to 84 atoms): 15 to 615 s each on 16 vCPUs (AMD EPYC, Intel Xeon).", "r²SCAN+rVV10 single point on a slab, with a search for lower electronic states, 2 runs (64 to 84 atoms): 133 to 202 s each on 16 vCPUs (AMD EPYC, Intel Xeon).", "optB88-vdW single point on a slab, with a search for lower electronic states, 2 runs (64 to 84 atoms): 29 to 40 s each on 16 vCPUs (AMD EPYC, Intel Xeon).", "RPBE single point on a slab, with a search for lower electronic states, 2 runs (64 to 84 atoms): 24 to 39 s each on 16 vCPUs (AMD EPYC, Intel Xeon).", "rev-vdW-DF2 force constants of an adsorbate by finite differences in the DFT code, 4 runs (84 atoms): 414 to 1,006 s each on 16 vCPUs (AMD EPYC, Intel Xeon)."]}